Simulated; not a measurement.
{"formula": "Ga7Se10", "space_group": "R32", "property": "point defect", "of": {"defect": "N on Se's site", "site": ["Se", "18f", 0.0557, 0.8648, 0.1311]}, "method": {"name": "HSE06 supercell at one k-point, with the atoms held where r²SCAN+rVV10 left them after a search in PBEsol, and corrected for its size", "program": "VASP 6.6.1, with our DFT code for the band gap and the permittivities, and pydefect 0.10.1 for the correction"}, "notes": ["Charges from +1 to −1 were calculated, in a supercell of 68 atoms whose images lie 13.3 Å apart. There, at one mean-value k-point, away from Γ, VASP relaxed twelve defect structures with PBEsol, and then, with r²SCAN+rVV10, the best at each charge that the defect held. A relaxation stops, often at its first step in the second functional, once it is predicted to gain under 4 meV more in the first or 8 meV in the second, and that gain is counted. One that runs out of steps may have up to 50 meV left. The size correction (after Kumagai and Oba) uses a static permittivity of 9.0 to 11.2 by axis. Of three sites it is on the one that is lowest at a charge of −1, by 0.16 and 1.42 eV in PBEsol. Its other charges were started only there, and on another site its levels may differ. Of the five sites that Se has, only three were calculated.", "Only the nearest neighbours are listed, so longer bonds may be left out.", "The remaining notes are on the crystal's structure and ground state.", "The gap in r²SCAN+rVV10 is typically 20 to 30% too narrow, by our tests."], "caution": "Some of these results are doubtful; see the notes after them.", "structure": {"cell": {"a": 13.298, "c": 16.694}, "sites": [["Ga", "6c", 0, 0, 0.0733], ["Ga", "18f", 0.0047, 0.4179, 0.7494], ["Ga", "18f", 0.0794, 0.1938, 0.2713], ["Se", "6c", 0, 0, 0.3306], ["Se", "9d", 0.5861, 0, 0], ["Se", "9e", 0.1749, 0, 0.5], ["Se", "18f", 0.0311, 0.465, 0.393], ["Se", "18f", 0.0557, 0.8648, 0.1311]], "relaxed_in": "r²SCAN+rVV10", "starting_structure": "a guess, made by putting other elements into another crystal's structure, and relaxing or resizing it with learned potentials"}, "values": {"host_band_gap_eV": 2.55, "stable_charges": [1, -1], "further_charges_may_be_stable": true, "transition_levels": [{"charges": "+1/-1", "above_valence_band_eV": 0.71, "below_conduction_band_eV": 1.85}]}, "ground_state": {"method": "r²SCAN+rVV10", "program": "our DFT code", "energy_above_hull_meV_per_atom": 3, "magnetic_order": "none"}, "notes_on_the_results": {"notes": ["VASP then ran HSE06 on three of the defect's structures and on the perfect cell, with the atoms held. Those are the states that were stable in r²SCAN or might become so, and the hybrid hasn't tested any other charge. The valence-band top is the perfect cell's highest level, moved by r²SCAN's step from its k-point to the true top, and the gap of 2.6 eV is HSE06's by our DFT code.", "As the Fermi level rises through the gap, the defect's charge goes from +1 to −1. (+1/−1) lies 0.71 eV above the valence-band top and 1.85 eV below the conduction-band bottom. It takes more than one electron at once, but there the charge 0 lies 0.04 eV higher, so near that a negative U isn't shown.", "Counting from the valence-band top, the study from r²SCAN+rVV10's energies, in the same gap, has (+1/0) at 0.58 eV; (0/−1) at 0.62 eV.", "At a charge of −1, it has 3 Ga at 1.90 Å, where Se had 3 Ga at 2.43 to 2.46 Å, and lies 0.6 Å off the site. At a charge of +1, it has 3 Ga at 1.87 to 1.92 Å, where Se had 3 Ga at 2.43 to 2.46 Å, and lies 0.6 Å off the site, and 2 Se atoms have moved 1.2 to 1.3 Å off their sites.", "At a charge of +1 at least one starting structure didn't settle, or rearranged the whole cell, and is left out.", "HSE06 often makes so wide a gap too narrow, by a few tenths of an eV or, in the widest, by over 2 eV, so levels may lie further from one edge or both than is given, and one just inside the true gap may be missed."], "on_the_method": {"known_error": "Only two deep acceptors' levels were checked, which were 0.06 and 0.13 eV deeper than measured."}}, "run_times": {"this_property": ["Our DFT code, r²SCAN single point (34 atoms, 3×3×3 k-mesh): 56 s on 4 vCPUs (AMD EPYC).", "Our DFT code, r²SCAN single point (34 atoms, 54 k-points): 32 s on 16 vCPUs (AMD EPYC).", "Our DFT code, r²SCAN single point with band energies, 2 runs (34 atoms, 3×3×3 k-mesh): 30 s (bands at 11 k-points) and 41 s (bands at 25 k-points) on 16 vCPUs (AMD EPYC).", "Our DFT code, HSE06 single point with band energies (34 atoms, 2×2×2 k-mesh, bands at 3 k-points): 4.3 min on 32 vCPUs (AMD EPYC).", "Our DFT code, r²SCAN single point with band energies (34 atoms, 3×3×3 k-mesh, bands at 4 k-points): 23 s on 16 vCPUs (AMD EPYC).", "Our DFT code, r²SCAN DFPT Γ-point phonons, permittivity and Born charges with their ground state (34 atoms, 3×3×3 k-mesh, further k-points of its own for the field's response): 6.1 min on 16 vCPUs (AMD EPYC).", "pydefect, finite-size charge corrections, 13 runs: 1 to 2 s each on 4 vCPUs, summing to 25 s.", "Its runs, timed or not, include those on the perfect crystal, and the semilocal search for the defect's structures."]}}